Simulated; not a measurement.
{"formula": "LiAg(BF4)2", "space_group": "P-3m1", "property": "spin–orbit splittings at the band edges", "method": {"name": "r²SCAN with spin–orbit coupling", "program": "dft", "known_error": "In our tests on 11 semiconductors with no atom heavier than tellurium, r²SCAN's split-off energies were typically 5% under the measured ones (in Carrier and Wei, arXiv:cond-mat/0403409), while its gaps are usually too narrow, and its spin splittings have had only one test against measurement (Sakano et al., arXiv:1205.3005)."}, "notes": ["The bands, and so the gap, were made self-consistent with spin–orbit coupling, with no atom moved.", "The crystal has an inversion, which with time reversal keeps every level twofold, so no band's spins are split.", "The remaining notes are on the crystal's structure and ground state.", "r²SCAN puts Cu's and Ag's filled d levels too high, so such a compound's gap is typically 1 to 2 eV too narrow, and can close."], "structure": {"cell": {"a": 5.011, "c": 6.569}, "sites": [["Li", "1a", 0, 0, 0], ["Ag", "1b", 0, 0, 0.5], ["B", "2d", "1/3", "2/3", 0.2612], ["F", "2d", "1/3", "2/3", 0.473], ["F", "6i", 0.1809, 0.8191, 0.1897]], "relaxed_in": "r²SCAN", "starting_structure": "a calculated one from the Alexandria database"}, "values": {"r²SCAN_gap_without_the_coupling_eV": 4.64, "r²SCAN_gap_with_the_coupling_eV": 4.5, "valence_top_at": "Γ", "conduction_bottom_at": "Γ", "valence_spin_splitting_meV": 0, "valence_spin_splitting_coefficient_α_eV_Å": 0, "conduction_spin_splitting_meV": 0, "conduction_spin_splitting_coefficient_α_eV_Å": 0}, "ground_state": {"method": "r²SCAN", "program": "dft", "energy_above_hull_meV_per_atom": 4, "magnetic_order": "none"}, "notes_on_the_results": {"notes": ["Without the coupling, neither edge is a threefold level that lies clear of the other bands, so no split-off energy is given."]}, "run_times": {"this_property": ["r²SCAN+SOC single point with band energies (12 atoms, 100 k-points, with a search for the band edges over many further k-points): 7 s on 16 vCPUs (Intel Xeon)."]}}